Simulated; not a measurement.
{"stack_from_the_bottom_up": "WSi2(110) | 4 atomic planes of Ta(110) | WSi2(110)", "subject": "The electrical resistance and the adhesion of a thin crystalline layer between two conductors, as at the floor of a via in a chip's wiring.", "series": ["Conductors on both sides of 4 atomic planes of Ta(110) (what changes is the conductor, and with it the match of the lattices)", "Liners between two crystals of WSi2(110) (what changes is the liner, which is one sheet, a film of about 1 nm, or a few such films)"], "method": {"structure": "Plane-wave PAW r²SCAN in our DFT code, at 0 K, with a smooth cutoff centred on 450 eV and no spin–orbit coupling. The slab has 118 atoms and 53 Å², with vacuum beyond it and a dipole correction. Its crystals share one plane lattice, at which each bulk was relaxed along the normal. Each lead's outer planes keep that bulk's spacing, and the upper ones move as one block. The rest was relaxed with 16 k-points in the plane and 0.2 eV of Gaussian smearing, without spin.", "search": "The learned potentials PET-MAD-XS and PET-MAD proposed forms, in 360 relaxations and short anneals. Those varied each crystal's translation and twin, and the number of each lead's atoms at its face (by whole formula units), which come from or go to its bulk. 2 of 2 independent searches ended within 0.01 J/m² of PET-MAD's lowest. r²SCAN relaxed 3 forms, and the lowest that kept both leads' crystals whole is given. The faces, their terminations and orientation, and the repeat were chosen, and not searched. The interfaces were kept sharp, so mixing and reaction weren't tried.", "resistance": "Landauer transmission at zero bias between two semi-infinite perfect crystals, from plane-wave PAW DFT in our DFT code, in r²SCAN, PBEsol, LAK (the meta-GGA of Lebeda, Aschebrock and Kümmel) and PBEsol+SOC (with spin–orbit coupling), all on one structure. The junction's potential comes from a slab of 208 atoms, with about 15 Å or more of each crystal, k-points that span 38 Å or more, a Gaussian smearing of 0.1 eV and no search for lower electronic states. Each crystal's potential comes from a bulk run of its own. The plane waves fade out smoothly around 330 eV in r²SCAN, 330 eV in PBEsol, 570 eV in LAK and 330 eV in PBEsol+SOC. The conductance per area, G, is averaged over the electrons' energies at 300 K, with the atoms at rest, and is summed over 1,204 inequivalent k-points in r²SCAN, which the program refined. With G₁ and G₂ the perfect crystals' ballistic conductances, the specific resistance is 1/G − (1/G₁ + 1/G₂)/2, a formula that takes the arriving electrons' directions to be randomised. 1 fΩ m² is 10⁻¹⁵ Ω m².", "adhesion": "The work of adhesion parts two materials. A bare lead is left with a perfect, pure face, for which any atoms come from or go to its bulk, and a film stays on its other side. The stack has the same layers from both ends, so only its upper side was parted. Each half keeps the stack's plane lattice, and was shaken and relaxed by r²SCAN, with no search for reconstructions. The energies are single points with 32 k-points and 0.15 eV of smearing, extrapolated to none, each with a search for lower electronic states, which tries other magnetic orders in r²SCAN only. PBEsol and RPBE use r²SCAN's structures, scaled evenly to their own mean volume of the two leads."}, "checks_and_errors": {"resistance": "This method missed its lab check. On sharp joins of 27 pairs of elemental metals, the main method differed from the resistances measured in cold, mostly sputtered multilayers by a factor of 1.8 on average, with 16 too high, and several off by over threefold. A magnet counted by a quarter of the sum of its two spins' resistances. Without the 4 pairs that mix most in those samples the mean factor was 1.6. Where two pairs' measurements differ by over 75%, it ordered them rightly 83% of the time. Through a layer of h-BN it was many orders of magnitude under the one measurement, whose transferred sheet may not have been in clean contact. We found no usable measurement for a conducting liner, a residue or a compound's join. As a second code, SIESTA with TBtrans repeated 88 of our smaller junctions in PBEsol, on the same structures and by the same formula. Of those, 53 had a liner or residue, and 81 were drawn at random. It gave no result on 2 more. It hadn't finished 2 more. Our DFT code's whole resistance differed from SIESTA's by a median 1.9%, and by at most 17%.", "adhesion": "Works of adhesion missed our lab check, on 12 similar pairs, nearly all with Cu. Clean cells at 0 K differed from the measurements, most of which were made hot, by 99% of their size on average (10 too high).", "our_tests_of_these_stacks": "In 12 stacks, longer leads with refined k-points moved the resistance by under 4%, but by 9% through graphene. In eight, denser k-points moved the work by under 1%. Relaxing 4 Å more of each lead moved the work by up to 3%, and the resistance by up to 4% in six joins and by 5, 9 and 21% through three crystalline films. In 11 such stacks drawn at random, a search of twice the effort from another seed found a form over 0.01 J/m² lower once, by 0.08 J/m². The match matters more: Mo(001) | TiN(001) | Mo(001) had about three times the resistance and twice the adhesion with Mo[100] along TiN[110], atom for atom, as with their cube axes aligned, at 8:9 cells. ", "limits": "The film has no vacancies or grain boundaries, and its atoms are at rest, so it lacks a real film's own resistivity, and its resistance needn't rise with its thickness. A real liner is often amorphous, off its formula or oxidised. A small repeat has no widely spaced misfit dislocations, and fixes the crystals' orientation and strain."}, "layers_in_r²SCAN": {"lower WSi2": {"crystal": "C11b", "surface_cells": 3, "principal_strains_in_the_plane_percent": [1.0, -0.4], "strain_along_the_normal_percent": -0.1}, "Ta": {"crystal": "bcc", "surface_cells": 7, "principal_strains_in_the_plane_percent": [0.8, -1.9], "height_from_its_lowest_atom_to_its_highest_A": 7.21, "mean_and_largest_distance_of_an_atom_from_its_crystal's_site_A": [0.07, 0.12], "least_angle_between_its_closest_rows_and_those_of_the_crystal_below_deg": 6}, "upper WSi2": {"crystal": "C11b", "surface_cells": 3, "principal_strains_in_the_plane_percent": [1.0, -0.4], "strain_along_the_normal_percent": -0.1, "least_angle_between_its_closest_rows_and_those_of_the_crystal_below_deg": 6}, "atoms_added_to_the_lower_and_the_upper_lead's_perfect_face": [0, 0]}, "resistance": {"by_method": {"r²SCAN": {"specific_resistance_fOhm_m2": 9.13, "conductance_per_fOhm_m2": 0.05961, "perfect_crystal's_ballistic_conductance_per_fOhm_m2": 0.131, "percent_of_channels_reflected": 54.4, "program's_estimate_of_the_k_sum's_error_in_the_conductance_percent": 1.0}, "PBEsol": {"specific_resistance_fOhm_m2": 8.88, "conductance_per_fOhm_m2": 0.06157, "perfect_crystal's_ballistic_conductance_per_fOhm_m2": 0.136, "percent_of_channels_reflected": 54.7, "program's_estimate_of_the_k_sum's_error_in_the_conductance_percent": 0.9}, "LAK": {"specific_resistance_fOhm_m2": 9.96, "conductance_per_fOhm_m2": 0.05704, "perfect_crystal's_ballistic_conductance_per_fOhm_m2": 0.132, "percent_of_channels_reflected": 56.8, "change_in_the_resistance_on_every_other_k_point_percent": 1.3}, "PBEsol+SOC": {"specific_resistance_fOhm_m2": 10.7, "conductance_per_fOhm_m2": 0.05437, "perfect_crystal's_ballistic_conductance_per_fOhm_m2": 0.129, "percent_of_channels_reflected": 58.0, "program's_estimate_of_the_k_sum's_error_in_the_conductance_percent": 0.9}}, "range_across_methods_as_percent_of_their_mean": 18.4, "what_it_adds_to_a_via_of_10_by_10_nm_in_r²SCAN_ohm": 91.3}, "adhesion": {"Ta | upper WSi2": {"work_of_adhesion_J_m2": {"r²SCAN": 4.64, "PBEsol": 4.77, "RPBE": 4.04}, "work_functions_of_the_parted_faces_in_r²SCAN_eV": {"lower half": 4.87, "upper half": 4.24}}}, "with_copper_for_comparison": {"Cu(111) | 4 atomic planes of Ta(110) | Cu(111)": {"specific_resistance_fOhm_m2": {"r²SCAN": 1.41, "PBEsol": 1.27, "LAK": 1.63}, "work_of_adhesion_J_m2": {"r²SCAN": 3.49, "PBEsol": 3.61, "RPBE": 2.76}}}, "bonds_and_charges_in_r²SCAN": {"lower WSi2 | Ta": {"spacing_of_the_two_first_layers_A": 2.32, "their_ranges_of_heights_A": [0.18, 0.15], "pairs_of_the_two_materials": {"Si-Ta": {"shortest_A": 2.62, "within_3.07_A": {"per_nm2": 24.3, "mean_A": 2.74}}, "W-Ta": {"shortest_A": 2.74, "within_3.48_A": {"per_nm2": 15.0, "mean_A": 2.94}}}, "atoms_at_the_interface": {"lower WSi2": {"Si": {"atoms": 6, "mean_bader_charge_e": -0.32}, "W": {"atoms": 3, "mean_bader_charge_e": -0.11}}, "Ta": {"Ta": {"atoms": 7, "mean_bader_charge_e": 0.29}}}}, "Ta | upper WSi2": {"spacing_of_the_two_first_layers_A": 2.32, "their_ranges_of_heights_A": [0.15, 0.18], "pairs_of_the_two_materials": {"Ta-Si": {"shortest_A": 2.63, "within_3.07_A": {"per_nm2": 24.3, "mean_A": 2.74}}, "Ta-W": {"shortest_A": 2.74, "within_3.48_A": {"per_nm2": 15.0, "mean_A": 2.94}}}, "atoms_at_the_interface": {"Ta": {"Ta": {"atoms": 7, "mean_bader_charge_e": 0.29}}, "upper WSi2": {"Si": {"atoms": 6, "mean_bader_charge_e": -0.32}, "W": {"atoms": 3, "mean_bader_charge_e": -0.11}}}}, "the leads' deeper relaxed planes": {"lower WSi2": {"Si": {"atoms": 12, "mean_bader_charge_e": -0.06}, "W": {"atoms": 6, "mean_bader_charge_e": 0.13}}, "upper WSi2": {"Si": {"atoms": 12, "mean_bader_charge_e": -0.06}, "W": {"atoms": 6, "mean_bader_charge_e": 0.13}}}, "net_bader_charge_e_per_nm2": {"lower WSi2": -4.0, "Ta": 8.1, "upper WSi2": -4.0}}, "notes": ["In r²SCAN, PBEsol, LAK and PBEsol+SOC: a crystal has few channels. "], "structure": {"about": "The relaxed slab. Its first 18 atoms and its next 18 are perfect crystal, which the lower and the upper lead continue.", "cell_A": [[4.5858, 0.0, 0.0], [-2.2929, 11.6594, 0.0], [0.0, 0.0, 43.0]], "atoms_A": [["Si", 2.293, 9.056, 8.77], ["Si", 0.0, 5.17, 8.77], ["Si", 2.293, 1.283, 8.77], ["Si", 0.0, 10.376, 8.77], ["Si", 2.293, 6.49, 8.77], ["Si", 0.0, 2.603, 8.77], ["W", 0.0, 0.0, 8.77], ["W", 0.0, 7.773, 8.77], ["W", 2.293, 3.886, 8.77], ["Si", 0.0, 9.056, 6.5], ["Si", 2.293, 5.17, 6.5], ["Si", 0.0, 1.283, 6.5], ["Si", 2.293, 10.376, 6.5], ["Si", 0.0, 6.49, 6.5], ["Si", 2.293, 2.603, 6.5], ["W", 2.293, 0.0, 6.5], ["W", 2.293, 7.773, 6.5], ["W", 0.0, 3.886, 6.5], ["W", 2.291, 10.609, 34.106], ["W", 2.291, 2.836, 34.106], ["W", -0.002, 6.723, 34.106], ["Si", 2.291, 0.233, 34.106], ["Si", -0.002, 4.12, 34.106], ["Si", 2.291, 8.006, 34.106], ["Si", -0.002, 1.553, 34.106], ["Si", 2.291, 5.44, 34.106], ["Si", -0.002, 9.326, 34.106], ["W", -0.002, 10.609, 36.376], ["W", -0.002, 2.836, 36.376], ["W", 2.291, 6.723, 36.376], ["Si", -0.002, 0.233, 36.376], ["Si", 2.291, 4.12, 36.376], ["Si", -0.002, 8.006, 36.376], ["Si", 2.291, 1.553, 36.376], ["Si", -0.002, 5.44, 36.376], ["Si", 2.291, 9.326, 36.376], ["Si", -0.154, 9.038, 15.651], ["Si", 2.372, 5.192, 15.58], ["Si", 0.039, 1.292, 15.617], ["Si", 2.261, 10.358, 15.605], ["Si", -0.087, 6.472, 15.586], ["Si", 2.447, 2.623, 15.66], ["W", 2.295, -0.001, 15.545], ["W", 2.228, 7.769, 15.481], ["W", 0.064, 3.891, 15.488], ["Si", 2.277, 9.068, 13.302], ["Si", -0.007, 5.184, 13.293], ["Si", 2.314, 1.298, 13.329], ["Si", -0.021, 10.36, 13.326], ["Si", 2.297, 6.474, 13.29], ["Si", 0.018, 2.59, 13.308], ["W", 0.001, 0.0, 13.322], ["W", -0.017, 7.774, 13.292], ["W", 2.309, 3.884, 13.295], ["Si", 0.0, 9.062, 11.037], ["Si", 2.291, 5.171, 11.035], ["Si", 0.001, 1.284, 11.043], ["Si", 2.292, 10.376, 11.042], ["Si", 0.001, 6.487, 11.034], ["Si", 2.293, 2.596, 11.038], ["W", 2.293, 0.0, 11.039], ["W", 2.293, 7.775, 11.029], ["W", 0.0, 3.883, 11.03], ["Ta", 3.354, 4.154, 17.891], ["Ta", 1.148, 5.851, 17.836], ["Ta", -1.066, 7.55, 17.883], ["Ta", 1.218, 9.262, 17.877], ["Ta", -1.126, 10.873, 17.972], ["Ta", 3.387, 0.854, 17.986], ["Ta", 1.057, 2.45, 17.882], ["Ta", 3.414, 2.521, 20.31], ["Ta", 1.119, 4.195, 20.25], ["Ta", -1.15, 5.857, 20.266], ["Ta", 1.16, 7.514, 20.239], ["Ta", -1.139, 9.192, 20.299], ["Ta", 1.143, 10.845, 20.309], ["Ta", 1.132, 0.877, 20.323], ["Ta", 3.437, 0.867, 22.609], ["Ta", 1.12, 2.526, 22.626], ["Ta", 3.411, 4.197, 22.564], ["Ta", 1.13, 5.844, 22.554], ["Ta", -1.152, 7.539, 22.567], ["Ta", 1.154, 9.187, 22.574], ["Ta", -1.133, 10.865, 22.638], ["Ta", 1.228, 10.827, 24.992], ["Ta", 1.147, 0.87, 25.042], ["Ta", 3.352, 2.569, 24.986], ["Ta", 1.055, 4.271, 24.993], ["Ta", 3.384, 5.866, 24.89], ["Ta", 1.167, 7.509, 24.904], ["Ta", -1.074, 9.118, 24.998], ["Si", 2.369, 1.529, 27.296], ["Si", 0.037, 5.429, 27.259], ["Si", 2.137, 9.34, 27.224], ["Si", 4.496, 0.249, 27.289], ["Si", 2.445, 4.099, 27.216], ["Si", -0.034, 8.022, 27.273], ["W", -0.067, 10.61, 27.395], ["W", 0.061, 2.83, 27.388], ["W", 2.293, 6.72, 27.332], ["Si", -0.008, 1.537, 29.583], ["Si", 2.312, 5.423, 29.547], ["Si", -0.018, 9.312, 29.574], ["Si", 2.294, 0.247, 29.585], ["Si", 0.017, 4.131, 29.569], ["Si", 2.27, 8.02, 29.55], ["W", 2.274, 10.607, 29.584], ["W", 2.307, 2.837, 29.582], ["W", -0.001, 6.72, 29.554], ["Si", 2.29, 1.551, 31.841], ["Si", -0.001, 5.438, 31.833], ["Si", 2.291, 9.319, 31.839], ["Si", -0.001, 0.235, 31.841], ["Si", 2.291, 4.126, 31.838], ["Si", -0.003, 8.006, 31.834], ["W", -0.002, 10.606, 31.847], ["W", -0.002, 2.839, 31.846], ["W", 2.291, 6.722, 31.837]]}, "run_times": ["r²SCAN relaxation of a bulk crystal, in our DFT code (3 atoms): 17 s on 16 vCPUs (AMD EPYC).", "r²SCAN relaxation of a bulk crystal, in our DFT code (1 atoms): 5 s on 8 vCPUs (AMD EPYC).", "r²SCAN relaxation of the bulk crystals on their common plane lattice, in our DFT code (3 atoms): 49 s on 16 vCPUs (AMD EPYC).", "search for the stack's forms with the learned potentials PET-MAD-XS and PET-MAD, 2 runs (118 atoms): 340 to 540 s each on 16 vCPUs (AMD EPYC, Intel Xeon).", "r²SCAN relaxation of the stack, in our DFT code, 3 runs (118 atoms): 844 to 2,200 s each on 16 vCPUs (AMD EPYC, Intel Xeon).", "r²SCAN single point, in our DFT code (118 atoms): 93 s on one H100.", "r²SCAN relaxation of one of the parted halves, in our DFT code, 2 runs (45 to 73 atoms): 56 to 302 s each on 16 vCPUs (Intel Xeon 6975P-C).", "r²SCAN single point, in our DFT code, 2 runs (45 to 73 atoms): 1,419 to 1,881 s each on 16 vCPUs (AMD EPYC, Intel Xeon).", "PBEsol relaxation of a bulk crystal, in our DFT code (3 atoms): 21 s on 16 vCPUs (AMD EPYC).", "PBEsol single point, in our DFT code, 2 runs (45 to 73 atoms): 208 to 716 s each on 16 vCPUs (Intel Xeon, Intel Xeon 6975P-C).", "RPBE relaxation of a bulk crystal, in our DFT code (3 atoms): 21 s on 16 vCPUs (AMD EPYC).", "RPBE single point, in our DFT code, 2 runs (45 to 73 atoms): 423 to 1,015 s each on 16 vCPUs (AMD EPYC 9755, Intel Xeon 6975P-C).", "PBEsol single point, in our DFT code (118 atoms): 37 s on one H100.", "RPBE single point, in our DFT code (118 atoms): 38 s on one H100.", "r²SCAN transmission in our DFT code, 2 runs (208 atoms): 69 to 492 s each on one H100.", "PBEsol transmission in our DFT code, 2 runs (208 atoms): 76 to 405 s each on one H100.", "LAK transmission in our DFT code (208 atoms): 128 s on one H100.", "PBEsol+SOC transmission in our DFT code, 2 runs (208 atoms): 371 to 2,526 s each on one H100."]}